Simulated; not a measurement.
{"formula": "Ag3Sn2Ge3P6", "space_group": "I-43m", "property": "self-trapping of a carrier as a small polaron", "of": {"carrier": "hole"}, "method": {"name": "r²SCAN supercell at one k-point, searched from several distortions in PBEsol, with the carrier's self-interaction avoided by taking its energy from an orbital of the distorted, neutral cell and its forces from a run with a twentieth of it", "program": "VASP 6.6.1, with our DFT code for the permittivities", "known_error": "In 34 cases in oxides and halides, of which only three were free holes, it agreed with measurement on whether a carrier traps itself."}, "notes": ["A starting distortion around a single atom was calculated for P, Sn and Ag, and for no other element.", "The values leave out spin–orbit coupling."], "caution": "The crystal's structure or ground state is in some doubt; see the notes after the results.", "values": {"trapping_energy_eV": 0.0}, "structure": {"cell": {"a": 10.541}, "sites": [["Ag", "12e", 0.1941, 0, 0], ["Sn", "8c", 0.2064, 0.2064, 0.2064], ["Ge", "12d", 0.25, 0.5, 0], ["P", "24g", 0.1253, 0.1253, 0.6341]], "relaxed_in": "r²SCAN", "starting_structure": "a measured one from the Crystallography Open Database"}, "ground_state": {"method": "r²SCAN", "program": "our DFT code", "energy_above_hull_meV_per_atom": 0, "magnetic_order": "none"}, "notes_on_the_results": {"notes": ["The supercell has 56 atoms, and its images lie 10.5 Å apart. In that cell, at one mean-value k-point, away from Γ, VASP relaxed three starting distortions with PBEsol, in which none bound the hole, and then the likeliest of them with r²SCAN. In r²SCAN, at that k-point, the undistorted cell's highest filled orbital is 37% on Sn, 30% on P and 29% on Ag, counting only what lies within spheres about the atoms.", "No self-trapped hole was found. From the likeliest starting structure it spread too far to count as localised in both functionals, even when the forces that it exerts on the atoms were artificially increased. So the trapping energy is given as 0. A large polaron, wider than the cell, isn't ruled out.", "The remaining notes are on the crystal's structure and ground state.", "The ground state's band edges weren't searched for again with spin–orbit coupling, so its gap with that may be too wide.", "In r²SCAN, a gap as narrow as this crystal's is often half the real one, or less."]}, "run_times": {"this_property": ["Our DFT code, r²SCAN single point (28 atoms, 3×3×3 k-mesh): 25 s on 4 vCPUs (AMD EPYC).", "Our DFT code, r²SCAN DFPT permittivity and Born charges with their ground state (28 atoms, 3×3×3 k-mesh): 13 min on 16 vCPUs (AMD EPYC).", "Our DFT code, r²SCAN DFPT Γ-point phonons with their ground state (28 atoms, 3×3×3 k-mesh): 43 min on 16 vCPUs (AMD EPYC)."]}}